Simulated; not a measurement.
{"formula": "Fe2ZnAl3", "space_group": "P4/mmm", "property": "magnetocrystalline anisotropy and orbital moments", "method": {"name": "r²SCAN with spin–orbit coupling, in the projected form, by second variation, summed by tetrahedra", "program": "dft", "known_error": "On 20 ferromagnetic metals in our tests, given their measured structures and orders, it had the measured easy direction for 16 and the anisotropy constant within a factor of two for 10, but another order can reverse its sign. r²SCAN has no unique form for spins that can tilt. On 60 random magnets with small cells, in the DFT code but with smearing, older PAW data and coarser k-meshes, the spin–orbit part in its multicollinear form, which we trust less, differed from the projected form's by a median of 21%, and had the other sign for 6. In the projected form, second variation came within 10% of self-consistent runs for 56 of the 58 of those that had both."}, "notes": ["The anisotropy is for 0 K, and includes the dipolar energy. We haven't tested the orbital moments against measurements.", "The remaining notes are on the crystal's structure and ground state.", "r²SCAN puts the magnetic metals Cr, Fe and Co too low in energy beside many of their compounds, so one that has been made can seem unstable, most of all where that element is among its competing phases.", "r²SCAN can give a metal moments that are too large, or that the real one lacks, and can choose the wrong order."], "values": {"anisotropy_constant_MJ_per_m3": 0.27, "anisotropy_energy_meV_per_magnetic_atom": 0.064, "easy_axis": "c", "direction_is_clear_of_the_k_point_error": true, "orbital_moments_μB": {"spins along c": {"Fe": 0.04}, "spins along a": {"Fe": 0.042}}}, "structure": {"cell": {"a": 2.963, "c": 8.747}, "sites": [["Fe", "2g", 0, 0, 0.3346], ["Zn", "1a", 0, 0, 0], ["Al", "1d", 0.5, 0.5, 0.5], ["Al", "2h", 0.5, 0.5, 0.1906]], "relaxed_in": "r²SCAN", "starting_structure": "a calculated one from the Alexandria database"}, "ground_state": {"method": "r²SCAN", "program": "dft", "energy_above_hull_meV_per_atom": 81, "magnetic_order": "antiferromagnetic"}, "notes_on_the_results": {"notes": ["In the calculated order, spins are opposed in all of the Fe–Fe pairs at 2.89 Å and in all at 2.96 Å. The real crystal's pattern can be another.", "Spin–orbit coupling is added to the collinear state by second variation. In r²SCAN the spin moments within atomic spheres are Fe ±1.36 μB.", "The easy axis is c. Spins at right angles to it, along a, cost 0.064 meV per magnetic atom more, so K = 0.265 MJ/m³, to within about 0.015 from the k-points and how they are summed.", "In meV per magnetic atom, the energy along a less that along c is made of +0.054 from spin–orbit coupling in second variation with smearing, +0.007 from removing the smearing and +0.002 from the dipolar fields between the atoms (without a sample's shape). Half the change in each element's spin–orbit energy is Fe +0.040, Zn +0.011, Al +0.002. That splits what two elements cause together equally between them, and would add up to the first part if second order were exact.", "Orbital moments are means over a site's atoms, projected on orthogonalised (Löwdin) atomic orbitals, in second variation, and positive where parallel to the atom's spin.", "The dipolar part is summed over the spin density of the run without spin–orbit coupling. It leaves out each atom's field on itself, taking an atom to be all the points that lie nearest to it.", "In its projected form, r²SCAN sees the spin density only along the direction that is being tested, so a tilt of the spins away from that direction has no exchange field.", "The finest k-mesh has 1,944 points. The directions' energies are summed on it by tetrahedra, which have no smearing but converge more slowly with the k-mesh. The density, the spin and orbital moments and the elements' shares have a Gaussian smearing of 0.1 eV. The PAW data and the cutoff, of 561 eV, are the defaults of the DFT code."]}, "run_times": {"this_property": ["r²SCAN single point (12 atoms, 243 k-points, spin-polarised): 23 s on 4 vCPUs (Intel Xeon).", "NumPy and SciPy, dipolar sum over the spin density: 8 s on 4 vCPUs (Intel Xeon).", "r²SCAN single point with force-theorem magnetic anisotropy, continued from the converged state (12 atoms, 243 k-points, 1,944-point k-mesh for the non-self-consistent bands, spin-polarised): 4.5 min on 4 vCPUs (Intel Xeon).", "Together these used 20 vCPU-minutes."]}}